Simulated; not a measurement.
{"formula": "C6H4N2O7U", "space_group": "C2", "property": "electric field gradients and quadrupole couplings", "method": {"name": "r²SCAN+rVV10", "program": "dft", "known_error": "In our tests on 74 crystals, 83 quadrupole couplings of various elements lay typically 10% from the measured ones, and within 25% four times in five, though small ones can be far off."}, "notes": ["The gradients are for atoms at rest. Vzz is the tensor's principal value of largest size. A coupling is the size of eQVzz/h, for the isotope's tabulated quadrupole moment Q (Stone, IAEA, INDC(NDS)-0833, 2021). A site's number counts its element's sites in the structure's order. The gradients are calculated with harder PAW data than usual, which can change the gradients at elements other than U by about a tenth.", "Spin–orbit coupling is left out, which can move the gradients at and beside U. In our tests it moved some heavy elements' by next to nothing, and Bi's in Bi₂Se₃ by over half.", "Our tests had no ²H, and no ¹⁴N in a molecule. Where water or a CH₃, NH₃ or NH₄ group turns, a measured coupling is an average, and can be far smaller.", "The remaining notes are on the crystal's structure and ground state.", "Another structure of this formula may hold other molecules, as an isomer does, and then isn't a form of the same compound.", "Where empty 5f levels set the gap, that in r²SCAN+rVV10 can be far narrower than a hybrid functional's, and we haven't tested it against measurement.", "With spin–orbit coupling a gap in r²SCAN+rVV10 is usually too narrow, so it needn't be nearer the real one than the gap without."], "caution": "Some of these results are doubtful; see the notes after them.", "values": {"sites": {"U": {"Vzz_1e21_V_per_m2": 104, "asymmetry": 0.28, "Vzz_axis": "towards a neighbouring O"}, "C1": {"Vzz_1e21_V_per_m2": 4.5, "asymmetry": 0.22}, "C2": {"Vzz_1e21_V_per_m2": 4.45, "asymmetry": 0.15}, "C3": {"Vzz_1e21_V_per_m2": 4.23, "asymmetry": 0.65}, "C4": {"Vzz_1e21_V_per_m2": 4.45, "asymmetry": 0.54}, "C5": {"Vzz_1e21_V_per_m2": 3.57, "asymmetry": 0.36}, "C6": {"Vzz_1e21_V_per_m2": 2.49, "asymmetry": 0.56}, "O1": {"Vzz_1e21_V_per_m2": -0.26, "asymmetry": 0.94, "isotope": "17O", "quadrupole_coupling_size_MHz": 0.161, "highest_NQR_line_MHz": 0.043}, "O2": {"Vzz_1e21_V_per_m2": -13.0, "asymmetry": 0.22, "isotope": "17O", "quadrupole_coupling_size_MHz": 8.07, "highest_NQR_line_MHz": 2.4}, "O3": {"Vzz_1e21_V_per_m2": 0.37, "asymmetry": 0.48, "isotope": "17O", "quadrupole_coupling_size_MHz": 0.227, "highest_NQR_line_MHz": 0.065}, "O4": {"Vzz_1e21_V_per_m2": -13.2, "asymmetry": 0.68, "isotope": "17O", "quadrupole_coupling_size_MHz": 8.14, "highest_NQR_line_MHz": 2.27}, "O5": {"Vzz_1e21_V_per_m2": -11.6, "asymmetry": 0.67, "isotope": "17O", "quadrupole_coupling_size_MHz": 7.19, "highest_NQR_line_MHz": 2.01}, "O6": {"Vzz_1e21_V_per_m2": -12.1, "asymmetry": 0.71, "isotope": "17O", "quadrupole_coupling_size_MHz": 7.47, "highest_NQR_line_MHz": 2.07}, "O7": {"Vzz_1e21_V_per_m2": -12.4, "asymmetry": 0.71, "isotope": "17O", "quadrupole_coupling_size_MHz": 7.69, "highest_NQR_line_MHz": 2.13}, "N1": {"Vzz_1e21_V_per_m2": -8.04, "asymmetry": 0.45, "isotope": "14N", "quadrupole_coupling_size_MHz": 3.97, "highest_NQR_line_MHz": 3.43}, "N2": {"Vzz_1e21_V_per_m2": -9.43, "asymmetry": 0.41, "isotope": "14N", "quadrupole_coupling_size_MHz": 4.66, "highest_NQR_line_MHz": 3.97}, "H1": {"Vzz_1e21_V_per_m2": 2.86, "asymmetry": 0.15, "isotope": "2H", "quadrupole_coupling_size_MHz": 0.198, "highest_NQR_line_MHz": 0.156}, "H2": {"Vzz_1e21_V_per_m2": 2.88, "asymmetry": 0.16, "isotope": "2H", "quadrupole_coupling_size_MHz": 0.199, "highest_NQR_line_MHz": 0.157}, "H3": {"Vzz_1e21_V_per_m2": 2.61, "asymmetry": 0.07, "isotope": "2H", "quadrupole_coupling_size_MHz": 0.181, "highest_NQR_line_MHz": 0.138}, "H4": {"Vzz_1e21_V_per_m2": 2.6, "asymmetry": 0.07, "isotope": "2H", "quadrupole_coupling_size_MHz": 0.18, "highest_NQR_line_MHz": 0.138}}}, "structure": {"cell": {"a": 9.095, "b": 11.585, "c": 9.787, "beta": 102.59}, "sites": [["U", "4c", 0.2278, -0.001, 0.3372], ["C", "4c", 0.1699, 0.7157, 0.8358], ["C", "4c", 0.1817, 0.7729, 0.5308], ["C", "4c", 0.2016, 0.5405, 0.2881], ["C", "4c", 0.2077, 0.5151, 0.1501], ["C", "4c", 0.2172, 0.8311, 0.7866], ["C", "4c", 0.223, 0.8565, 0.6487], ["O", "4c", 0.0433, 0.0453, 0.342], ["O", "4c", 0.0507, 0.7121, 0.8764], ["O", "4c", 0.0873, 0.4499, 0.66], ["O", "4c", 0.1392, 0.8881, 0.1297], ["O", "4c", 0.1626, 0.8134, 0.409], ["O", "4c", 0.1646, 0.6681, 0.5555], ["O", "4c", 0.2384, 0.1321, 0.1609], ["N", "4c", 0.2407, 0.4623, 0.3885], ["N", "4c", 0.2474, 0.9125, 0.8859], ["H", "4c", 0.0683, 0.8223, 0.1229], ["H", "4c", 0.1809, 0.8928, 0.0443], ["H", "4c", 0.1672, 0.6249, 0.3166], ["H", "4c", 0.1774, 0.5794, 0.0682]], "relaxed_in": "r²SCAN+rVV10", "starting_structure": "a measured one from the Crystallography Open Database"}, "ground_state": {"method": "r²SCAN+rVV10", "program": "dft", "energy_above_hull_meV_per_atom": 192, "magnetic_order": "none"}, "notes_on_the_results": {"notes": ["Where the asymmetry is near 1, Vzz's sign and axis say little.", "The remaining notes are on the crystal's structure and ground state.", "Another structure of this formula, a measured one (COD 4503522) in space group P2_12_12_1, lies 25 meV per atom below the crystal."]}, "run_times": {"this_property": ["r²SCAN+rVV10 single point with electric field gradients (40 atoms, 100 k-points, 800 eV cutoff): 1.9 min on 16 vCPUs (AMD EPYC)."]}}